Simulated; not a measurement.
{"series": "Capture at the levels of Ir_Ti in rutile TiO₂", "what_changes": "the charge", "about": "These values are gathered from the members' own records, and the series may have further members that aren't given here. A pair of members is compared in the methods that have both. The methods disagree on it if two put it in opposite orders, each by more than any stated margin, and it's otherwise too close to tell if one is within that margin. Signs are counted likewise. A percentage is null where the mean size is within the margin. Agreement between methods doesn't show that they're right.", "quantities": [{"quantity": "the level above the valence band, in eV", "methods_and_checks": ["DFT, in supercells of 120 to 224 sites, with the screened hybrid HSE06, r²SCAN with 1/ε∞ of exact exchange (DD-r²SCAN), the middle-range hybrid HISS and plain r²SCAN. Each has its own band edges and its own curves, along the line between the two charges' minima. A small v is a vacancy. HSE06's levels passed their lab check, missing 55 measured ones, mostly in Si, Ge and GaN, by 0.13 eV on average (10% of the gap), while HISS's and r²SCAN's failed it. HSE06's differences within a host missed by 0.14 eV, nearly their own mean size, its only three in oxides were about 0.4 eV too shallow, and no gate oxide or silicon nitride was checked."], "members": [{"member": "(+3/+2)", "note": "Its own record has further notes.", "HSE06": 0.41, "DD-r²SCAN": 0.46, "HISS": 0.59}, {"member": "(+2/+1)", "note": "Its own record has further notes.", "HSE06": 1.02, "HISS": 1.24, "r²SCAN": 0.57}, {"member": "(+1/0)", "note": "Its own record has further notes.", "HSE06": 1.55, "DD-r²SCAN": 1.61, "HISS": 1.87, "r²SCAN": 1.01}, {"member": "(0/-1)", "note": "Its own record has further notes.", "HSE06": 1.88, "DD-r²SCAN": 1.94, "HISS": 2.4, "r²SCAN": 1.23}, {"member": "(-1/-2)", "note": "Its own record has further notes.", "HSE06": 3.06, "DD-r²SCAN": 3.09, "HISS": 3.38}]}, {"quantity": "the mean of the two charges' relaxation energies, in eV", "methods_and_checks": ["DFT, in supercells of 120 to 224 sites, with the screened hybrid HSE06, r²SCAN with 1/ε∞ of exact exchange (DD-r²SCAN), the middle-range hybrid HISS and plain r²SCAN. Each has its own band edges and its own curves, along the line between the two charges' minima. A small v is a vacancy. These missed their lab check: 20 in HSE06, mostly in GaN, were too large by 0.17 eV on average (53% of their mean), as an offset and not a factor, though changes within a host were good to 28%."], "members": [{"member": "(+3/+2)", "note": "Its own record has further notes. r²SCAN's rests on an extended curve.", "HSE06": 0.62, "DD-r²SCAN": 0.59, "HISS": 0.89, "r²SCAN": 0.51}, {"member": "(+2/+1)", "note": "Its own record has further notes.", "HSE06": 0.84, "DD-r²SCAN": 0.82, "HISS": 0.92}, {"member": "(+1/0)", "note": "Its own record has further notes.", "DD-r²SCAN": 0.69, "HISS": 0.8, "r²SCAN": 0.59}, {"member": "(0/-1)", "note": "Its own record has further notes.", "HSE06": 0.67, "DD-r²SCAN": 0.64, "HISS": 0.76, "r²SCAN": 0.53}, {"member": "(-1/-2)", "note": "Its own record has further notes. HSE06's, DD-r²SCAN's and HISS's rest on an extended curve.", "HSE06": 0.8, "DD-r²SCAN": 0.68, "HISS": 1.06}]}, {"quantity": "the classical barrier to capturing an electron, in eV, where the level is in the gap and the curves give one under 2.5", "methods_and_checks": ["DFT, in supercells of 120 to 224 sites, with the screened hybrid HSE06, r²SCAN with 1/ε∞ of exact exchange (DD-r²SCAN), the middle-range hybrid HISS and plain r²SCAN. Each has its own band edges and its own curves, along the line between the two charges' minima. A small v is a vacancy. These missed their lab check: half of 16 in HSE06 were 0.12 to 2.3 eV where the measured activation energy is under 0.09, so a high one doesn't show that the real capture is slow."], "members": [{"member": "(+3/+2)", "note": "Its own record has further notes."}, {"member": "(+2/+1)", "note": "Its own record has further notes. HSE06's, DD-r²SCAN's and r²SCAN's rest on an extended curve."}, {"member": "(+1/0)", "note": "Its own record has further notes."}, {"member": "(0/-1)", "note": "Its own record has further notes."}, {"member": "(-1/-2)", "note": "Its own record has further notes. HSE06's, DD-r²SCAN's and HISS's rest on an extended curve.", "HSE06": 0.05, "DD-r²SCAN": 0.02, "HISS": 0.02}]}, {"quantity": "the classical barrier to capturing a hole, in eV, where the level is in the gap and the curves give one under 2.5", "methods_and_checks": ["DFT, in supercells of 120 to 224 sites, with the screened hybrid HSE06, r²SCAN with 1/ε∞ of exact exchange (DD-r²SCAN), the middle-range hybrid HISS and plain r²SCAN. Each has its own band edges and its own curves, along the line between the two charges' minima. A small v is a vacancy. These missed their lab check: half of 16 in HSE06 were 0.12 to 2.3 eV where the measured activation energy is under 0.09, so a high one doesn't show that the real capture is slow."], "members": [{"member": "(+3/+2)", "note": "Its own record has further notes. HISS's and r²SCAN's rest on an extended curve.", "HSE06": 0.02, "DD-r²SCAN": 0.01, "HISS": 0.03, "r²SCAN": 0.08}, {"member": "(+2/+1)", "note": "Its own record has further notes. DD-r²SCAN's rests on an extended curve.", "HSE06": 0.01, "DD-r²SCAN": 0.03, "HISS": 0.04, "r²SCAN": 0.01}, {"member": "(+1/0)", "note": "Its own record has further notes.", "r²SCAN": 0.07}, {"member": "(0/-1)", "note": "Its own record has further notes."}, {"member": "(-1/-2)", "note": "Its own record has further notes."}]}]}